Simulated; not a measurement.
{"formula": "C4H12AlF5N10", "space_group": "Fdd2", "property": "band gap under pressure", "method": {"name": "r²SCAN+rVV10, from cells of slightly less and more volume with the shape and atoms relaxed, at 0 K", "program": "dft", "known_error": "In our tests of r²SCAN on nine mostly stiff crystals without moments, the gap's dE/d ln V was on average 1.0 eV from the measured one and its dE/dP 7 meV per GPa, though a soft crystal's error per GPa can be many times that."}, "notes": ["Its molecules, chains or layers are only weakly bound to one another, so the modulus, and any slope per GPa, is rough.", "The remaining notes are on the crystal's structure and ground state.", "The gap in r²SCAN+rVV10 is typically 20 to 30% too narrow, by our tests."], "caution": "Some of these results are doubtful; see the notes after them.", "values": {"gap_slope_with_pressure_meV_per_GPa": -26.8, "gap_slope_with_log_volume_eV": 0.93, "least_direct_gap_slope_with_log_volume_eV": -0.36, "hydrostatic_bulk_modulus_GPa": 34.7}, "structure": {"cell": {"a": 20.554, "b": 29.51, "c": 3.637}, "sites": [["Al", "8a", 0, 0, -0.0203], ["C", "16b", 0.0628, 0.1878, 0.7825], ["C", "16b", 0.0971, 0.1246, 0.5306], ["N", "16b", 0.0151, 0.1589, 0.8264], ["N", "16b", 0.0369, 0.1196, 0.6592], ["N", "16b", 0.0611, 0.2323, 0.8793], ["N", "16b", 0.1145, 0.168, 0.6044], ["N", "16b", 0.1174, 0.3436, 0.6128], ["H", "16b", 0.0133, 0.0901, 0.7254], ["H", "16b", 0.0252, 0.2388, 1.0636], ["H", "16b", 0.0701, 0.3489, 0.5383], ["H", "16b", 0.1045, 0.2465, 0.9572], ["H", "16b", 0.0943, 0.4332, 0.746], ["H", "16b", 0.1109, 0.0647, 0.267], ["F", "8a", 0, 0, 0.479], ["F", "16b", 0.0335, 0.4436, 0.4784], ["F", "16b", 0.0806, 0.0226, 0.9764]], "relaxed_in": "r²SCAN+rVV10", "starting_structure": "a measured one from the Crystallography Open Database"}, "ground_state": {"method": "r²SCAN+rVV10", "program": "dft", "energy_above_hull_meV_per_atom": 85, "band_gap_eV": 4.73, "magnetic_order": "none"}, "notes_on_the_results": {"notes": ["With 2% less and more volume (steps of 0.02 in ln V), and the shape and atoms relaxed, the pressure changes by +0.74 and −0.65 GPa, which is a bulk modulus of 34.7 GPa. Each 1% of volume changes a by 0.05%, b by 0.58% and c by 0.37%.", "The r²SCAN+rVV10 gap changes by −18 meV when squeezed and by +19 meV when stretched, so dE/d ln V is 0.93 eV and dE/dP is −26.8 meV per GPa.", "The least direct gap changes by +7 meV when squeezed and by −7 meV when stretched, so its dE/d ln V is −0.36 eV and its dE/dP is 10.4 meV per GPa.", "A slope of under 1 eV in the volume is within the method's error, so even its sign is unsure."]}, "run_times": {"this_property": ["r²SCAN+rVV10 relaxation in a fixed cell, 8 runs (64 atoms, 80 k-points): from 33 s (1 step) to 3.3 min (8 steps) on 16 vCPUs (Intel Xeon), summing to 16 min.", "r²SCAN+rVV10 single point with band energies, 3 runs (64 atoms, 40 k-points): from 23 s (bands at 39 k-points) to 74 s (bands at 40 k-points) on 16 vCPUs, summing to 2.5 min.", "Together these used 4.9 vCPU-hours."]}}